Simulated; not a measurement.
{"formula": "Zr2TiNi2Pd2As4", "space_group": "Pm", "property": "Bader charges", "method": {"name": "r²SCAN, with Bader's analysis of the density", "program": "our DFT code", "known_error": "In our tests on over 100 crystals, our DFT code's and VASP's mean charges of an element differed by 0.01 e in the median, and by about 0.3 e at most, in perchlorates, where our DFT code's match a calculation with all the electrons."}, "notes": ["Sites are numbered by element in the order of the structure's list, and are given only where an element's atoms differ by 0.05 e or more.", "A Bader charge is not an oxidation state: in a salt it's usually smaller, and in an alloy it also counts how the atoms share the space.", "Our own script averages the atoms' charges, and gives any maximum of the density on a bond between two like atoms of a non-metal or metalloid to those atoms.", "Electrons between the atoms, as in an electride, count as an atom's unless the density has a maximum there."], "values": {"mean_charges_e": {"Zr": 1.65, "Ti": 1.43, "Ni": -0.15, "Pd": -0.51, "As": -0.85}, "charges_of_unlike_sites_e": {"Zr1": 1.61, "Zr2": 1.68, "Ni1": -0.09, "Ni2": -0.21, "Pd1": -0.44, "Pd2": -0.59, "As1": -0.57, "As2": -0.91, "As3": -0.99, "As4": -0.93}, "mean_basin_volumes_Å3": {"Zr": 13.7, "Ti": 10.6, "Ni": 13.5, "Pd": 17.7, "As": 20.7}}, "structure": {"cell": {"a": 6.446, "b": 3.815, "c": 7.446, "beta": 90.7}, "sites": [["Zr", "1a", 0, 0, 0], ["Zr", "1b", 0.0748, 0.5, 0.3774], ["Ti", "1a", 0.5127, 0, 0.8708], ["Ni", "1a", 0.9057, 0, 0.6278], ["Ni", "1b", 0.697, 0.5, 0.1229], ["Pd", "1a", 0.4059, 0, 0.2551], ["Pd", "1b", 0.1669, 0.5, 0.7463], ["As", "1a", 0.3189, 0, 0.5749], ["As", "1a", 0.7849, 0, 0.3178], ["As", "1b", 0.3116, 0.5, 0.0574], ["As", "1b", 0.7684, 0.5, 0.7935]], "relaxed_in": "r²SCAN", "starting_structure": "a calculated one from the Open Quantum Materials Database"}, "ground_state": {"method": "r²SCAN", "program": "our DFT code", "energy_above_hull_meV_per_atom": 50, "magnetic_order": "none"}, "run_times": {"this_property": ["Our DFT code, r²SCAN single point with Bader charges (11 atoms, 480 k-points): 67 s on 16 vCPUs (Intel Xeon)."]}}